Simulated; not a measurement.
{"formula": "NiFeGaO4", "space_group": "Imma", "property": "refractive index and optical absorption", "method": {"name": "r²SCAN+U by independent particles, moved to HSE06's gap, without excitons, local fields, phonons or spin–orbit coupling", "program": "dft", "known_error": "We have no test on magnets, and in our tests on 54 other crystals with direct gaps over 1.2 eV, it missed the refractive index measured below the gap by 3% on average."}, "notes": ["In a magnet one shift for all transitions is crude, and those within an ion's own shell, which colour many such crystals, are missing.", "The onsets share the error of HSE06's gap. In our tests on 44 magnetic insulators of 3d metals, HSE06 missed the measured gap, mostly an edge of absorption, by 0.7 eV on average, and was usually too wide.", "The remaining notes are on the crystal's structure and ground state.", "In our tests on oxides, the gap in r²SCAN with a U missed measured ones by 0.5 eV on average, and was about as often too wide as too narrow.", "r²SCAN+U can choose the wrong magnetic order, or give one to a crystal that really has none."], "values": {"refractive_index_at_long_wavelengths": 2.1, "electronic_permittivity": 4.4, "refractive_index_at_589_nm": 2.18, "refractive_index_at_589_nm_by_polarisation": {"along a": 2.12, "along b": 2.25, "along c": 2.18}, "birefringence_at_long_wavelengths": 0.098, "birefringence_at_589_nm": 0.131, "abbe_number": 16, "onset_of_direct_absorption_at_1_per_μm_eV": 3.3, "onset_above_band_gap_eV": 0.25, "onset_of_direct_absorption_at_10_per_μm_eV": 3.56, "direct_absorption_at_589_nm_per_μm": 0, "efficiency_of_an_ideal_solar_cell_0.5_μm_thick_by_direct_absorption_percent": 2.1}, "structure": {"cell": {"a": 5.858, "b": 5.9, "c": 8.32}, "sites": [["Ni", "4c", 0.25, 0.25, 0.25], ["Fe", "4e", 0, 0.25, 0.6309], ["Ga", "4a", 0, 0, 0], ["O", "8h", 0, 0.009, 0.2369], ["O", "8i", 0.231, 0.25, 0.0034]], "relaxed_in": "r²SCAN+U (U = 2.4 eV on Ni and 2.5 eV on Fe)", "starting_structure": "a calculated one from the Materials Project"}, "ground_state": {"method": "r²SCAN+U", "program": "dft", "energy_above_hull_meV_per_atom": 18, "magnetic_order": "ferrimagnetic"}, "notes_on_the_results": {"notes": ["Every transition is moved up by 1.01 eV, which makes the least direct gap 3.23 eV, as in HSE06. The band gap in HSE06 is 3.05 eV, and without phonons nothing is absorbed between the two.", "The transition across r²SCAN+U's least direct gap, at Γ, is weak: its Kane energy 2|p|²/m is 0.29 eV, as a mean over polarisations (0.44 along a, 0.43 along b and 0.00 along c). That is summed over the 2 transitions within about 0.03 eV of the lowest. The first transition at that point whose mean Kane energy is 1 eV or more lies 1.60 eV higher.", "Some polarisation reaches 1 per μm at 3.26 eV, and at 3.37 eV all of them do, a spread of 0.11 eV. By axis, it is first reached at 3.29 eV along a, 3.26 eV along b and 3.37 eV along c.", "Up to 10 eV, the mean ε₂, smoothed by 0.1 eV, has peaks of 2.8 at 3.9 eV, 4.6 at 6.2 eV and 3.7 at 7.1 eV.", "Sunlight (AM1.5G) offers 1.6 mA/cm² above the band gap of 3.05 eV, of which a film 500 nm thick on a mirror, with no reflection at its front, absorbs 0.8 by direct transitions. With only the radiative loss of a perfect absorber with that gap, a film's efficiency would be 2.1%."]}, "run_times": {"this_property": ["HSE06 single point with band energies (14 atoms, 48 k-points, bands at 7 k-points, spin-polarised): 28 s on 16 vCPUs (AMD EPYC).", "r²SCAN+U single point with independent-particle optics (14 atoms, 300 k-points, 150-point k-mesh for the optics, 130 bands, k·p interpolation between the k-points, spin-polarised): 39 s on 16 vCPUs (AMD EPYC).", "r²SCAN+U single point with independent-particle optics (14 atoms, 300 k-points, 1 k-point for the optics, 39 empty bands, spin-polarised): 32 s on 16 vCPUs (AMD EPYC).", "Together these used 26 vCPU-minutes."]}}